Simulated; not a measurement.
{"formula": "HfGeS4", "space_group": "Cmc2_1", "property": "Bader charges", "method": {"name": "r²SCAN+rVV10, with Bader's analysis of the density", "program": "our DFT code", "known_error": "In our tests on over 100 crystals, our DFT code's and VASP's mean charges of an element differed by 0.01 e in the median, and by about 0.3 e at most, in perchlorates, where our DFT code's match a calculation with all the electrons."}, "notes": ["Sites are numbered by element in the order of the structure's list, and are given only where an element's atoms differ by 0.05 e or more.", "A Bader charge is not an oxidation state: in a salt it's usually smaller, and in an alloy it also counts how the atoms share the space.", "Our own script averages the atoms' charges, and gives any maximum of the density on a bond between two like atoms of a non-metal or metalloid to those atoms.", "The values leave out spin–orbit coupling."], "caution": "The crystal's structure or ground state is in some doubt; see the notes after the results.", "structure": {"cell": {"a": 3.568, "b": 14.445, "c": 10.061}, "sites": [["Hf", "4a", 0, 0.1504, 0], ["Ge", "4a", 0, 0.2812, 0.2068], ["S", "4a", 0, 0.1166, 0.7383], ["S", "4a", 0, 0.2305, 0.4258], ["S", "4a", 0, 0.4076, 0.668], ["S", "4a", 0, 0.4793, 0.4879]], "relaxed_in": "r²SCAN+rVV10", "starting_structure": "a calculated one from the Open Quantum Materials Database"}, "values": {"mean_charges_e": {"Hf": 2.1, "Ge": 0.81, "S": -0.73}, "charges_of_unlike_sites_e": {"S1": -0.86, "S2": -1.02, "S3": -0.54, "S4": -0.5}, "mean_basin_volumes_Å3": {"Hf": 12.0, "Ge": 16.2, "S": 25.4}}, "ground_state": {"method": "r²SCAN+rVV10", "program": "our DFT code", "energy_above_hull_meV_per_atom": 84, "magnetic_order": "none"}, "notes_on_the_results": {"notes": ["The remaining notes are on the crystal's structure and ground state.", "At its size, the gap in r²SCAN+rVV10 is typically 20 to 40% too narrow, by our tests, and can be under half the real one."]}, "run_times": {"this_property": ["Our DFT code, r²SCAN+rVV10 single point with Bader charges (12 atoms, 180 k-points): 52 s on 4 vCPUs (AMD EPYC)."]}}